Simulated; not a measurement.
{"fragment": "SiCl2", "formula": "SiCl2", "covered_by": "Si*, 25 in the cell, or 23.4 a nm²", "face": "Rh(211)", "about": "Part of a network of reactions for the thermal atomic layer deposition of Rh on itself. The slab was cut from the crystal at rev-vdW-DF2's lattice (a = 3.811 Å), and is 8.4 Å thick, with its lowest 50% of atoms held. It has (111) terraces three atoms wide, between (100) steps. In rev-vdW-DF2's tests of this slab with Cl, CO and an adatom, a finer k-mesh than the energies' moved an energy of adsorption by up to 0.02 eV (1.3%), a wider cell (where the site was the same) by 0.006 eV (0.4%), and more held layers by 0.03 eV (1.7%), where the percentages are of those energies' mean size. The clean slab has no moment in rev-vdW-DF2, but r²SCAN+rVV10 has a magnetic state that is 2 meV an atom lower, which isn't used.", "method": "Plane-wave PAW DFT in our DFT code. rev-vdW-DF2 made the structures and vibrations, from starts that learned potentials proposed, and r²SCAN+rVV10, optB88-vdW and RPBE are single points on those structures. optB88-vdW is close kin to rev-vdW-DF2, so their agreement shows little. RPBE has no dispersion, so it binds large fragments too weakly, to the slab and to each other. A star marks what is adsorbed. Energies are electronic, with no zero-point energy unless they say so. PET-MAD ran with D3 dispersion. The slab is Rh72, with its lowest 36 atoms held, in a cell of 1.07 nm² by 27.5 Å, with a dipole correction. Its k-mesh is 2×2 shifted for structures and 3×3 for energies, which are extrapolated from a Gaussian smearing of 0.2 eV. Each energy had a search for lower electronic states. rev-vdW-DF2's also tested for a magnet, and the other methods have spin only where it found one. In a bond or a structure the slab's atoms are marked (s) and the layer's (l), and z is from the slab's highest atom under the layer alone. Atoms count as bonded within 1.22 times the sum of their covalent radii plus 0.1 Å, and hollows of different stacking aren't told apart. Wavenumbers are with the slab held still, so by the reduced mass the stretch of a bond to one of its atoms is too low, by up to about half where that atom is much the lighter. The layer is held still too, so the stretch of a heavy atom's bond to one of its light atoms can be several times too low. The layer serves as the surface. Its atoms stay near their places in the lowest arrangement found in which all touch the slab, and none of the slab's moves by over about 1.8 Å. Each energy is taken against that layer alone. Whatever the equation names is added to the whole layer. Whether such a layer would form, or last at a process's temperature, isn't tested here.", "the_layer_alone_in_rev-vdW-DF2": {"copies_by_their_bonds": {"Si to 1 Rh": 9, "Si to 3 Rh": 5, "Si to 2 Rh": 5, "Si to 5 Rh": 4, "Si to 6 Rh": 2}, "contacts_of_bonding_length_between_copies": {"Si–Si": 55}, "copies_under_a_slab_atom": 2, "it_rebuilds_the_face": "It moves atoms of the slab by up to about 1.8 Å."}, "known_errors": ["Against 9 binding energies of H, O and small molecules on Ru, Rh and Ir, derived from measurements, the mean absolute error was 0.33 eV (29% of the mean size) in rev-vdW-DF2, 0.49 (43%) in r²SCAN+rVV10, 0.33 (29%) in optB88-vdW and 0.29 (25%) in RPBE. In rev-vdW-DF2, all of them were too strong. RPBE's error is mostly that of NH₃ and two alkanes, which it binds too weakly or not at all. In rev-vdW-DF2, 7 differences between them of over 0.2 eV (0.61 on average) were 25% off, and 100% had the right sign. So rev-vdW-DF2 missed our pass mark (0.2 eV and 25%, with differences under 50% off and 85% right in sign). Trends between faces are barely tested. No measured case had a halogen, a precursor or a large ligand, or was on Mo or a compound.", "That check is of clean faces. Among spectators only two values were checked, water's binding among O on Ru and CO's barrier to burning among O on Rh (with 0.44 of a layer, against the measured 0.5), and the mean absolute error was 0.18 eV (20% of the mean size) in rev-vdW-DF2, 0.33 (37%) in r²SCAN+rVV10, 0.18 (21%) in optB88-vdW and 0.27 (30%) in RPBE. These are too few for a pass.", "A lower arrangement may exist. A fragment that is no step's reactant has seldom had such a start.", "Of 161 random states and tops on covered faces, a search twice as long from another seed found one lower by over 0.1 eV for 29 (18%), by 1.12 eV at most, and only a higher one for 25. It found one for 1 of the 2 that had none.", "In 14 random cases with no spin in the narrower cells, VASP's r²SCAN+rVV10 gave the saddles' heights over their two ends within 0.008 eV of this program's on average (1.0% of their mean size), and 0.04 eV at worst."], "search": "The learned potential PET-MAD relaxed 112 starts, and then 64 changes to the lowest. Another learned potential relaxed the lowest again, with more starts. DFT relaxed 5 of the proposed structures.", "reaction": "SiCl2(g) → SiCl2*", "its_energy_eV": {"clean": {"rev-vdW-DF2": -3.87, "r²SCAN+rVV10": -4.5, "optB88-vdW": -3.71, "RPBE": -2.81}}, "in_rev-vdW-DF2": {"bonded": "Si to 2 Si", "bonded_on_the_clean_face": "Cl to 1 Rh (×2); Si to 5 Rh", "bonds_to_the_slab_Å": {"Si2–Si(l)": [2.37, 2.41]}, "own_bonds_Å": {"Cl1–Si2": 2.09, "Si2–Cl3": 2.09}, "bader_charge_e": -0.19, "bader_charges_e": {"Cl1": -0.74, "Si2": 1.29, "Cl3": -0.73}, "work_function_eV": {"the_layer_alone": 4.78, "with_it": 5.03}, "wavenumbers_cm-1": "40 71 77 117 125 218 320 484 504"}, "doubts": ["Some of these results are doubtful; see the notes after them."], "notes_on_the_results": {"doubts": ["SiCl2* moves distant atoms of the slab or the layer by up to 1.49 Å, so its energy may include a change of the face itself.", "In rev-vdW-DF2 3 of 5 starts of SiCl2* didn't stay as they were. The lowest of those moved an atom of the surface by 1.8 Å, 3.74 eV below the given state, which may be short-lived.", "In rev-vdW-DF2 4 of 5 starts of SiCl2* on the clean face didn't stay as they were. The lowest of those became SiCl* + Cl*, 1.11 eV below the given state, which may be short-lived."]}, "run_times": ["a search for a fragment's layers with the learned potential PET-MAD (97 atoms): 4,339 s on 16 vCPUs (AMD EPYC).", "anneals by molecular dynamics, and relaxations with a learned potential, and not DFT (97 atoms): 115 s on one shared H100.", "relaxations with a learned potential, and not DFT, 2 runs (97 to 100 atoms): 2 to 38 s each on one shared H100.", "rev-vdW-DF2 relaxation of a slab in our DFT code, 10 runs (97 to 100 atoms): 125 to 2,022 s each on 16 vCPUs (AMD EPYC, Intel Xeon).", "rev-vdW-DF2 single point on a slab in our DFT code, with a search for lower electronic states, 6 runs (97 to 100 atoms): 32 to 1,364 s each on 16 vCPUs (AMD EPYC, Intel Xeon).", "a search for a fragment's poses with the learned potential PET-MAD (100 atoms): 1,078 s on 16 vCPUs (AMD EPYC).", "r²SCAN+rVV10 single point on a slab in our DFT code, with a search for lower electronic states, 3 runs (97 to 100 atoms): 192 to 404 s each on 16 vCPUs (AMD EPYC, Intel Xeon).", "optB88-vdW single point on a slab in our DFT code, with a search for lower electronic states, 3 runs (97 to 100 atoms): 56 to 188 s each on 16 vCPUs (AMD EPYC, Intel Xeon).", "RPBE single point on a slab in our DFT code, with a search for lower electronic states, 3 runs (97 to 100 atoms): 50 to 65 s each on 16 vCPUs (AMD EPYC).", "rev-vdW-DF2 force constants of an adsorbate by finite differences in our DFT code (100 atoms): 763 s on 16 vCPUs (Intel Xeon)."]}